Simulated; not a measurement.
{"formula": "Mn2NbAl", "space_group": "Fm-3m", "property": "magnetic moments under pressure", "method": {"name": "r²SCAN, from cells of slightly less and more volume with the shape and atoms relaxed, at 0 K", "program": "dft", "known_error": "In our tests of r²SCAN on three strongly magnetic metals, the net moment's fall with pressure was within 12% of the measured one in two of them, but three times too small in YFe₂, and in 29 crystals whose d ln m/d ln V was 1 or more, another meta-GGA found no magnetic order in half, and typically differed by a factor of two in the rest."}, "notes": ["r²SCAN can give V, Cr or Mn moments that are too large, or that the real metal lacks, and may then make it far too soft. In one test, on ten metals in which a third or more of the atoms were of those elements and had at least 1 μB, three bulk moduli were 24 to 43% below the measured ones, and the rest within 18%.", "The remaining notes are on the crystal's structure and ground state.", "r²SCAN can give a metal moments that are too large, or that the real one lacks, and can choose the wrong order.", "r²SCAN's large moments on Mn made several metals' volumes over 5% too large in our tests."], "structure": {"cell": {"a": 6.22}, "sites": [["Mn", "8c", 0.25, 0.25, 0.25], ["Nb", "4a", 0, 0, 0], ["Al", "4b", 0.5, 0.5, 0.5]], "relaxed_in": "r²SCAN", "starting_structure": "a calculated one from the Open Quantum Materials Database"}, "values": {"log_moment_slope_with_log_volume": 1.25, "hydrostatic_bulk_modulus_GPa": 100}, "ground_state": {"method": "r²SCAN", "program": "dft", "energy_above_hull_meV_per_atom": 0, "magnetic_order": "ferrimagnetic"}, "notes_on_the_results": {"notes": ["With 2% less and more volume (steps of 0.02 in ln V), and the shape and atoms relaxed, in the same magnetic order, the pressure changes by +2.00 and −2.01 GPa, which is a bulk modulus of 100 GPa.", "The integral of the spin density's size, which is 2.08 μB per atom, changes by −2.65% when squeezed and by +2.34% when stretched, so d ln m/d ln V is 1.25. The net moment changes by −0.169 and +0.135 μB per formula unit."]}, "run_times": {"this_property": ["r²SCAN relaxation in a fixed cell, 3 runs (4 atoms, 15×15×15 k-mesh, spin-polarised, 1 step): 5 to 7 s each on 16 vCPUs (Intel Xeon), summing to 19 s."]}}